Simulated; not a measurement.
{"formula": "Fr2TlZrOF5", "space_group": "I4mm", "property": "refractive index and optical absorption", "method": {"name": "r²SCAN with spin–orbit coupling, by independent particles, with the shift that would give HSE06's gap without the coupling, and without excitons, local fields or phonons", "program": "dft", "known_error": "In our tests it missed 15 measured gaps of compounds of Tl, Pb or Bi by 0.4 eV on average, mostly too low, and eight refractive indices were 4% too high."}, "notes": ["Each transition is smeared by 0.1 eV, which limits how well an onset is placed.", "In our tests on five halides of Tl or Pb, HSE06's gap with the coupling was 0.4 to 1.0 eV narrower than the measured one.", "The remaining notes are on the crystal's structure and ground state.", "Nearly all the compounds of Fr from which the hull is built are copies of like elements' compounds, so a missing competing phase is likelier than usual.", "The gap of a halide in r²SCAN is typically 25 to 35% too narrow, by our tests.", "With spin–orbit coupling a gap in r²SCAN is usually too narrow, so it needn't be nearer the real one than the gap without."], "structure": {"cell": {"a": 6.786, "c": 9.494}, "sites": [["Fr", "4b", 0, 0.5, 0], ["Tl", "2a", 0, 0, 0.23], ["Zr", "2a", 0, 0, 0.7671], ["O", "2a", 0, 0, 0.9666], ["F", "2a", 0, 0, 0.5411], ["F", "8c", 0.2141, 0.2141, 0.7444]], "relaxed_in": "r²SCAN", "starting_structure": "a guess, made by putting other elements into another crystal's structure, with its cell estimated from like compounds, by learned potentials and a fit to DFT's volumes"}, "values": {"refractive_index_at_long_wavelengths": 1.7, "electronic_permittivity": 2.9, "refractive_index_at_589_nm": 1.73, "refractive_index_at_589_nm_by_polarisation": {"across c": 1.69, "along c": 1.8}, "birefringence_at_long_wavelengths": 0.104, "birefringence_at_589_nm": 0.116, "abbe_number": 38, "onset_of_direct_absorption_at_1_per_μm_eV": 5.27, "onset_above_band_gap_eV": 0.25, "onset_of_direct_absorption_at_10_per_μm_eV": 5.33, "direct_absorption_at_589_nm_per_μm": 0, "efficiency_of_an_ideal_solar_cell_0.5_μm_thick_by_direct_absorption_percent": 0.0}, "ground_state": {"method": "r²SCAN", "program": "dft", "energy_above_hull_meV_per_atom": 16, "magnetic_order": "none"}, "notes_on_the_results": {"notes": ["Every transition is moved up by 0.83 eV, which without the coupling would make the least direct gap 5.63 eV, as in HSE06. The coupling narrows r²SCAN's least direct gap by 0.36 eV, to 4.44 eV, which the shift makes 5.27 eV. It narrows r²SCAN's band gap by 0.24 eV, and the same change turns the 5.25 eV in HSE06 into 5.02 eV.", "Up to 12 eV, the mean ε₂, smoothed by 0.1 eV, has peaks of 1.2 at 5.5 eV, 2.7 at 7.6 eV, 3.0 at 9.3 eV and 2.3 at 10.2 eV.", "Without the coupling, by the same functional and shift, absorption would reach 1 per μm at 5.63 eV, which is 0.38 eV above its band gap of 5.25 eV; the index at 589 nm would be 1.72; the Abbe number would be 41.3; a film's efficiency would be 0.0%."]}, "run_times": {"this_property": ["r²SCAN single point (10 atoms, 75 k-points): 14 s on 4 vCPUs (Intel Xeon).", "HSE06 single point with band energies (10 atoms, 3×3×3 k-mesh, bands at 4 k-points): 14 s on 16 vCPUs (Intel Xeon).", "r²SCAN+SOC single point with band energies (10 atoms, 75 k-points, with a search for the band edges over many further k-points): 49 s on 16 vCPUs (AMD EPYC).", "r²SCAN+SOC single point with independent-particle optics (10 atoms, 75 k-points, 9,375-point k-mesh for the optics, 94 empty bands): 23 min on 32 vCPUs (Intel Xeon).", "r²SCAN single point with independent-particle optics (10 atoms, 75 k-points, 9,375-point k-mesh for the optics, 47 empty bands): 2.6 min on 16 vCPUs (AMD EPYC).", "r²SCAN single point with independent-particle optics (10 atoms, 75 k-points, 47 empty bands, k·p interpolation between the k-points): 3.5 min on 4 vCPUs (Intel Xeon).", "Together these used 13 vCPU-hours."]}}